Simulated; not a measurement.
{"formula": "TbN", "space_group": "Fm-3m", "property": "relaxed structure and ground state", "method": {"name": "SCAN", "program": "VASP 6.6.1", "in_general": "The crystal is relaxed with density functional theory in VASP, a plane-wave PAW code, using SCAN, a meta-GGA functional, with spin. DFT starts from a learned potential's guess (PET-MAD or PET-OMat) where that lies near the starting structure, and from the starting structure too where the guess goes far. A few collinear magnetic orders are tried wherever a moment survives, and the relaxation keeps the starting symmetry unless such an order lowers it. All this is at 0 K, for perfectly ordered crystals, without zero-point energy, spin–orbit coupling, a Hubbard U or long-range dispersion forces. VASP gives the energies, forces and stresses, and our own optimiser moves the atoms and the cell, with the stress corrected for the finite cutoff.", "caveats": ["Holding 4f in the core can leave false steps in formation energy against La and Lu, which keep it in the valence. We haven't measured them in SCAN. A frozen 4f shell overstates the lanthanides' contraction. In our r²SCAN tests against measured cells, insulators' volumes were typically 2% too large with Pr or Nd and 1 to 2% too small with Dy to Tm, against 0.5% too large with Y, La or Lu.", "Our PAW files hold the 4f electrons of Tb in the core, as those of a trivalent ion, so its 4f moments and levels are left out unless a method treats that shell by name."]}, "notes": ["Tb is calculated as trivalent, with its 4f electrons held in the core, so their moment and levels are left out.", "Holding 4f in the core can leave false steps in formation energy against La and Lu, which keep it in the valence. We haven't measured them in SCAN. A frozen 4f shell overstates the lanthanides' contraction. In our r²SCAN tests against measured cells, insulators' volumes were typically 2% too large with Pr or Nd and 1 to 2% too small with Dy to Tm, against 0.5% too large with Y, La or Lu."], "structure": {"cell": {"a": 4.906}, "sites": [["Tb", "4a", 0, 0, 0], ["N", "4b", 0.5, 0.5, 0.5]], "relaxed_in": "SCAN", "starting_structure": "a measured one from the Crystallography Open Database", "before_relaxation": {"space_group": "Fm-3m", "cell": {"a": 4.933}, "sites": [["Tb", "4a", 0, 0, 0], ["N", "4b", 0.5, 0.5, 0.5]]}}, "values": {"volume_Å3_per_atom": 14.76, "density_g_per_cm3": 9.73, "formation_energy_eV_per_atom": -1.925, "band_gap_eV": 0.28, "least_direct_gap_eV": 0.58, "magnetic_order_without_4f_moments": "none"}, "measured": ["Measured at an unlisted temperature: a = 4.933 Å (Wyckoff, Crystal Structures, volume 1, 1963; COD 9008735). The relaxed volume is 1.6% smaller."], "notes_on_the_results": {"notes": ["Relaxed TbN: space group Fm-3m, 2 atoms in the primitive cell, 14.76 Å³ per atom, 9.73 g/cm³", "Neighbours: Tb has 6 N at 2.45 Å and 12 Tb at 3.47 Å [TbN₆ octahedron]. N has 6 Tb at 2.45 Å.", "Formation energy: −1.925 eV per atom, from hcp Tb (space group P6_3/mmc, with weak ferromagnetic 5d moments in SCAN) and N₂ molecules.", "Magnetism: no moments survive from a start with parallel spins. Tb's 4f moment is left out, since its 4f electrons are held in the core.", "Band gap (SCAN): 0.28 eV, indirect, from Γ to X. The least direct gap is 0.58 eV, at X."]}, "run_times": {"this_calculation": ["VASP, SCAN single point, 3 runs (2 atoms): from 39 s (6×6×6 k-mesh, spin-polarised, light settings) to 56 s (12×12×12 k-mesh) on 4 vCPUs (AMD EPYC), summing to 2.3 min.", "The learned potential PET-OMat, finite-difference Hessian to precondition DFT's relaxation (2 atoms): 9 s on 4 vCPUs (Intel Xeon).", "VASP, SCAN relaxation (2 atoms, 7×7×7 k-mesh, 3 steps): 2.0 min on 4 vCPUs (AMD EPYC).", "VASP, SCAN single point with band energies (2 atoms, 9×9×9 k-mesh, bands at 146 k-points): 2.6 min on 4 vCPUs (AMD EPYC).", "Together these used 28 vCPU-minutes."]}}